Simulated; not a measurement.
{"property": "core-level binding energies and their shifts (XPS)", "surface": "bare cubic TaN(100), distorted", "species": "SiMe3(OMe) (methoxytrimethylsilane), after a reaction on the surface. It is split into C3H9Si (bonded to the surface's N) and CH3O (bonded to the surface's Ta). Within the adsorbate 1 Si–O bond opened.", "series": ["Core levels of the products of the adsorption of trimethylsilyl compounds, Me3SiX, on bare cubic TaN(100), distorted, changing the group X", "Core levels of the products of the adsorption of SiMe3(OMe) on the bare (100) faces of cubic nitrides and carbides, changing the compound"], "slab": "The slab was cut from the bulk crystal, with 3 atomic layers. The lowest is held at the bulk's places. The best arrangements from annealing with the learned potential PET-MAD-S were at most 0.01 eV lower in DFT. Here its cell has 48 Ta, 48 N, Si, 4 C, 12 H and O in all, on 1.54 nm², which makes 0.65 of the added species per nm². Real cubic TaN has vacancies. This perfect, thin slab distorts, which lifts one top N in four and lowers the energy by about 0.17 eV for each top Ta. That pattern is this cell's, not a measured one, and an adsorbate can change it. The clean face is metastable, as a rearranged form of a slab of 64 atoms lies about 0.9 eV lower in r²SCAN+rVV10.", "definition": "A binding energy is the energy that takes one electron out of that atom's core shell, with the other electrons relaxed and the nuclei held, as in the main line of an X-ray photoelectron spectrum (XPS). It counts from the Fermi level. For a shift from a gas, the clean face's work function is added. A shift is this line less the other, so that a positive one is a higher binding energy. Its initial-state part is the change in the depth of the shell's Kohn–Sham level without a hole, and its final-state part is the rest, which is negative where the hole is better screened. Satellites, multiplets and vibrations are left out.", "method": "Plane-wave PAW DFT in VASP 6.6.1, in r²SCAN, RPBE and PBEsol, all on that one structure, with a cutoff of 450 eV, real-space projectors, Gaussian smearing of 0.15 eV, a Γ-centred 3×3 mesh, and the Coulomb kernel cut off across the vacuum. The PAW files are Ta_pv, N_GW, Si_GW, C, H and O. Each energy is the difference of two self-consistent total energies, with and without the hole (ΔSCF). The hole is spherical and has no spin, and the rest of the core is frozen. The runs have no spin. The electron goes to the Fermi level. Our own classical correction, for a charge and its mirror image with the calculated dipole, takes out the repulsion of the hole's periodic images. Charges are Bader's, from critic2, and count the hole's own. They're only a rough guide to a shift, since a hole makes its atom's basin swell, and the border between two atoms of one element moves easily. So a species' gain of Bader electrons overstates what the hole draws from the slab, most of all where its atom is bonded to the surface. A bond here is a distance within about 0.4 Å of the sum of two covalent radii. For H that is 0.3 Å, so a line's fragment may be named without an H that bridges to the surface.", "scale": "The calculation gives only differences, so each functional is made to match one measured line of each element, which no shift depends on: Si 2p3/2 at 107.1 eV in SiH4 gas (our estimate from the 107.3 eV that Ozaki et al., 2016 give for Si 2p, which we take for the doublet's centre); O 1s at 539.9 eV in H2O gas (as given by Ozaki et al., 2016); C 1s at 290.84 eV in CH4 gas (as given by Wang and Chong, 2025); Ta 4f7/2 at 21.6 eV from the Fermi level in tantalum (as given by the X-Ray Data Booklet); N 1s at 405.52 eV in NH3 gas (as given by Jana and Herbert, 2023).", "known_errors": "Our lab check was on faces of metals, clean and with atoms or small molecules. r²SCAN missed 19 measured shifts of the substrate's own top atoms by 0.07 eV on average, or 20% of their mean size (RPBE by 0.06 eV and PBEsol by 0.06 eV), and by 0.1 at most, and had the right sign in 15 of the 15 of 0.2 eV or more. It missed 34 binding energies by 0.20 eV on average, or 0.05% (RPBE by 0.26 eV and PBEsol by 0.27 eV), and by 0.7 at most. In a change of those from one species or surface to another it missed by 0.29 eV, or 23% of the changes' mean size. That met our own marks. It had no case like this one, with such a species on this sort of substrate, so these values' errors may be larger. The scale of Ta is set in a metallic crystal, and carries over to other materials less well. On such scales r²SCAN's binding energies of gases were off from measurements by -0.1 to +0.1 eV for Sn, -1.2 to -0.3 eV for Ti, -1.1 to -0.3 eV for Cr, +0.3 to +0.4 eV for Fe and +0.2 to +0.9 eV for Co (at most 0.3%), and no other element was tested. A distance between such a line and another element's has that error too, and shifts between like compounds should be surer. On the molecules by which we chose the PAW files, r²SCAN's shifts differed on average from those of all-electron PySCF, whose whole core relaxes, by 0.18 eV for Si (7%; 6 molecules; 0.11 eV in the final-state part alone), 0.03 eV for O (2%; 8 molecules; 0.05 eV in the final-state part alone), 0.05 eV for C (1%; 10 molecules; 0.03 eV in the final-state part alone), 0.19 eV for Ta (6%; 3 molecules; 0.07 eV in the final-state part alone) and 0.04 eV for N (1%; 8 molecules; 0.02 eV in the final-state part alone). In tests on Al, Cu or Ru, a line moved by 0.02 eV on average and 0.07 at most with the holes twice as far apart, at the same coverage (6 holes, in PBEsol); by 0.01 eV on average and 0.02 at most with a finer k-mesh (6 holes, in PBEsol); by 0.04 eV on average and 0.14 at most with a cutoff of 600 eV and exact projectors (6 holes, in r²SCAN). At the top of a tall species the holes' distance moved one by 0.11 eV. No thicker slab of a metal was tested. No shift of a surface species from a free molecule was checked against measurements, and such a one also has the error of the face's vacuum level. The lines are for this coverage, and include the field of the species in the other cells. In three PBEsol tests outside metals, a quarter of the coverage moved a line by 0.14 to 0.37 eV, or 14 to 27% of the species' change to the vacuum level. A line also depends on its structure: bonds 0.02 Å shorter moved one molecule's Hf 4f by 0.22 eV.", "substrate": {"about": "Its own lines are of a hole in a supercell of 128 atoms of the bulk crystal, at the slab's calculated lattice. The scales' crystals have lattices of their own, so even a pure metal's line can differ a little from the one that sets its scale.", "doubt": "Ta's levels in the clean slab's middle lie 0.8 eV higher than the bulk's, from the Fermi level in r²SCAN. So the slab is probably too thin, or too distorted, and its lines and shifts may be off by as much.", "binding_energy_eV": {"Ta 4f7/2": {"r²SCAN": 24.02, "RPBE": 23.92, "PBEsol": 23.89}, "N 1s": {"r²SCAN": 398.42, "RPBE": 398.45, "PBEsol": 398.64}}, "clean_face's_work_function_eV": {"r²SCAN": 3.28, "RPBE": 3.18, "PBEsol": 3.49}, "work_function_with_the_species_in_r²SCAN_eV": 2.94}, "lines": [{"line": "Si 2p3/2", "atom": "Si1", "which_is": "Si in C3H9Si, bonded to 3 C, and to N of the surface", "atoms_like_it_with_itself": 1, "bond_lengths_ang": {"C": [1.87, 1.87, 1.89], "surface N": [1.77]}, "height_over_the_clean_face's_outermost_heavy_atom_ang": 2.1, "binding_energy_eV": {"r²SCAN": 101.4, "RPBE": 101.34, "PBEsol": 101.24}, "shifts": [{"from": "free SiMe3(OMe)'s Si bonded to O and 3 C", "eV": {"r²SCAN": -1.63, "RPBE": -1.71, "PBEsol": -1.58}, "initial-state_part_in_r²SCAN_eV": 0.58, "final-state_part_in_r²SCAN_eV": -2.21}], "in_r²SCAN": {"bader_charge_without_and_with_the_hole_e": [2.84, 2.11], "species'_gain_of_bader_electrons_with_the_hole": 0.61, "correction_for_the_hole's_images_already_included_eV": -0.04}}, {"line": "O 1s", "atom": "O2", "which_is": "O in CH3O, bonded to C, and to Ta of the surface", "atoms_like_it_with_itself": 1, "bond_lengths_ang": {"C": [1.39], "surface Ta": [1.95]}, "height_over_the_clean_face's_outermost_heavy_atom_ang": 1.5, "binding_energy_eV": {"r²SCAN": 531.59, "RPBE": 531.52, "PBEsol": 531.61}, "shifts": [{"from": "free SiMe3(OMe)'s O bonded to C and Si", "eV": {"r²SCAN": -2.72, "RPBE": -2.8, "PBEsol": -2.58}, "initial-state_part_in_r²SCAN_eV": 0.11, "final-state_part_in_r²SCAN_eV": -2.83}], "in_r²SCAN": {"bader_charge_without_and_with_the_hole_e": [-1.2, -0.73], "species'_gain_of_bader_electrons_with_the_hole": 0.41, "correction_for_the_hole's_images_already_included_eV": -0.02}}, {"line": "C 1s", "atom": "C3", "which_is": "C in C3H9Si, bonded to 3 H and Si", "atoms_like_it_with_itself": 3, "bond_lengths_ang": {"H": [1.09, 1.09, 1.1], "Si": [1.87]}, "height_over_the_clean_face's_outermost_heavy_atom_ang": 2.7, "binding_energy_eV": {"r²SCAN": 285.13, "RPBE": 285.06, "PBEsol": 284.95}, "shifts": [{"from": "free SiMe3(OMe)'s C bonded to 3 H and Si", "eV": {"r²SCAN": -1.4, "RPBE": -1.54, "PBEsol": -1.42}, "initial-state_part_in_r²SCAN_eV": 0.63, "final-state_part_in_r²SCAN_eV": -2.03}], "in_r²SCAN": {"bader_charge_without_and_with_the_hole_e": [-0.73, -1.44], "species'_gain_of_bader_electrons_with_the_hole": 0.42, "range_of_the_like_atoms'_initial-state_shifts_from_this_one_eV": [-0.19, 0.04], "correction_for_the_hole's_images_already_included_eV": -0.04}}, {"line": "C 1s", "atom": "C4", "which_is": "C in CH3O, bonded to 3 H and O", "atoms_like_it_with_itself": 1, "bond_lengths_ang": {"H": [1.1, 1.1, 1.1], "O": [1.39]}, "height_over_the_clean_face's_outermost_heavy_atom_ang": 2.3, "binding_energy_eV": {"r²SCAN": 286.78, "RPBE": 286.66, "PBEsol": 286.55}, "shifts": [{"from": "free SiMe3(OMe)'s C bonded to 3 H and O", "eV": {"r²SCAN": -2.07, "RPBE": -2.18, "PBEsol": -2.03}, "initial-state_part_in_r²SCAN_eV": 0.26, "final-state_part_in_r²SCAN_eV": -2.33}], "in_r²SCAN": {"bader_charge_without_and_with_the_hole_e": [0.54, -0.58], "species'_gain_of_bader_electrons_with_the_hole": 0.44, "correction_for_the_hole's_images_already_included_eV": -0.03}}, {"line": "Ta 4f7/2", "atom": "Ta5", "which_is": "surface Ta bonded to 5 N, and to O of the species", "atoms_like_it_with_itself": 1, "bond_lengths_ang": {"N": [2.21, 2.22, 2.31, 2.32, 2.37], "species O": [1.95]}, "height_over_the_clean_face's_outermost_heavy_atom_ang": -0.4, "binding_energy_eV": {"r²SCAN": 24.26, "RPBE": 24.06, "PBEsol": 24.0}, "shifts": [{"from": "the substrate's own line", "eV": {"r²SCAN": 0.24, "RPBE": 0.14, "PBEsol": 0.11}, "initial-state_part_in_r²SCAN_eV": -0.05, "final-state_part_in_r²SCAN_eV": 0.29}], "in_r²SCAN": {"bader_charge_without_and_with_the_hole_e": [2.04, 1.56], "correction_for_the_hole's_images_already_included_eV": 0.0}}, {"line": "N 1s", "atom": "N6", "which_is": "surface N bonded to 4 Ta, and to Si of the species", "atoms_like_it_with_itself": 1, "bond_lengths_ang": {"Ta": [2.2, 2.24, 2.28, 2.37], "species Si": [1.77]}, "height_over_the_clean_face's_outermost_heavy_atom_ang": 0.4, "binding_energy_eV": {"r²SCAN": 398.01, "RPBE": 398.05, "PBEsol": 398.2}, "shifts": [{"from": "the substrate's own line", "eV": {"r²SCAN": -0.42, "RPBE": -0.4, "PBEsol": -0.44}, "initial-state_part_in_r²SCAN_eV": -0.75, "final-state_part_in_r²SCAN_eV": 0.33}], "in_r²SCAN": {"bader_charge_without_and_with_the_hole_e": [-1.87, -1.54], "correction_for_the_hole's_images_already_included_eV": -0.01}}], "agreement_of_the_functionals": {"shifts_whose_sign_they_agree_on": 6, "shifts_whose_sign_they_disagree_on": 0, "their_mean_span": "0.13 eV, or 10% of the shifts' mean size"}, "clean_face's_top_atoms'_binding_energies_in_r²SCAN_eV": ["N bonded to 5 Ta, 0.0 Å deep: 397.65", "Ta bonded to 5 N, 0.7 Å deep: 23.85", "N bonded to 5 Ta, 0.6 Å deep: 397.33"], "structure": {"about": "In Å, with z along the outward normal. The atoms with lines are numbered, and the rest of the species and the slab's nearest atoms follow.", "cell_ang": [[12.409, 0.0, 0.0], [0.0, 12.409, 0.0], [0.0, 0.0, 20.0]], "atoms": ["Si1 0.00 0.00 0.00", "O2 2.06 -1.92 -0.61", "C3 -0.80 -1.58 0.61", "C4 2.52 -2.95 0.21", "Ta5 1.86 -1.75 -2.54", "N6 0.31 -0.16 -1.74", "C -1.32 1.34 0.21", "H -1.56 1.39 1.28", "H -2.27 1.14 -0.29", "H -0.98 2.34 -0.07", "H -0.17 -2.46 0.46", "H -1.05 -1.51 1.67", "H -1.76 -1.75 0.09", "C 1.47 0.62 0.97", "H 1.21 0.75 2.02", "H 1.77 1.61 0.60", "H 2.33 -0.05 0.89", "H 2.32 -2.71 1.26", "H 3.59 -3.13 0.09", "H 2.00 -3.91 -0.01", "Ta -1.06 1.20 -2.80", "N 0.40 -3.41 -2.55", "N 3.51 -0.27 -2.71", "Ta 1.81 1.13 -2.77", "Ta -1.00 -1.71 -2.78", "N 1.93 -1.98 -4.85", "N 3.50 -3.39 -2.71", "N -2.75 -0.29 -2.66", "N 0.43 2.82 -2.47", "N -2.69 2.81 -2.69", "Ta 0.47 -0.31 -4.76", "Ta 1.81 -5.07 -2.80", "Ta 3.35 -0.30 -4.91", "Ta 0.24 -3.37 -4.84", "Ta -4.39 1.34 -2.80", "Ta 5.17 -1.94 -2.80", "N -2.67 -3.37 -2.68", "Ta 3.62 -3.35 -4.91", "Ta -1.05 4.44 -2.80"]}, "run_times": ["the ground state of a slab in VASP, in PBEsol and then RPBE and then r²SCAN (114 atoms): 3,019 s on 16 vCPUs (AMD EPYC).", "a core hole of a slab in VASP, in PBEsol and then RPBE and then r²SCAN, 6 runs (114 atoms): 1,870 to 3,431 s each on 16 vCPUs (AMD EPYC, Intel Xeon)."]}